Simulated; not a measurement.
{"formula": "Zn3Al2Cr12Se24", "space_group": "I-4m2", "property": "relaxed structure and formation energy", "method": {"name": "r²SCAN", "program": "dft", "known_error": "On compounds other than oxides and halides in our tests, it missed measured formation enthalpies by 0.06 eV per atom and volumes by 1.6% on average. Its competing phases and elements may have used any of our builds. Put on one zero, their energies agreed within 0.13 meV per atom in nine of ten, but about one magnetic run in fifty ended in another state."}, "notes": ["A learned potential took the relaxation's first steps, and DFT finished it. No distortion of lower symmetry was looked for, except any that an order of spins or orbitals brings, so the crystal may be unstable against one.", "The hull is built from a list of measured and predicted phases of these elements, in the same method. Most of those were relaxed by a learned potential and then loosely by DFT, which in a few left the potential's cell as it was.", "In our tests the cohesive energies of 22 transition metals missed by 0.4 eV per atom on average, and a compound carries its elements' errors in proportion.", "A label such as Zn1 counts that element's sites, in the structure's order.", "Our list of phases has no other structure of this formula, so none was compared.", "r²SCAN can choose the wrong magnetic order, or give one to a crystal that really has none."], "caution": "Some of these results are doubtful; see the notes after them.", "values": {"formation_energy_eV_per_atom": -0.877, "energy_above_hull_meV_per_atom": 4, "cohesive_energy_eV_per_atom": 3.66, "band_gap_eV": 0.76, "density_g_per_cm3": 5.26, "volume_Å3_per_atom": 21.3, "magnetic_order": "ferromagnetic", "kind_of_order_is_decided_in_this_method": true, "net_moment_μB_per_formula_unit": 36.0, "dimensions_of_bonding": 3, "is_polar": false, "nearest_neighbours_Å": {"Al–Se": 2.39, "Zn–Se": 2.45, "Cr–Se": 2.48}, "neighbours": {"Zn1 and Zn2": "4 Se at 2.45 to 2.46 Å [ZnSe₄ tetrahedron]", "Al": "4 Se (2 at 2.39 and 2 at 2.44 Å) [AlSe₄ tetrahedron]", "Cr1, Cr2 and Cr3": "6 Se at 2.48 to 2.62 Å [CrSe₆ octahedron, angles 83 to 95°]", "Se1, Se2 and Se6": "1 Zn at 2.45 to 2.46 Å and 3 Cr at 2.51 to 2.57 Å", "Se3": "3 Cr (2 at 2.48 and 1 at 2.49 Å)", "Se4 and Se5": "1 Al at 2.39 to 2.44 Å and 3 Cr at 2.57 to 2.62 Å"}, "shortest_distances_of_other_pairs_Å": {"Cr–Cr": 3.54}, "lowest_mixture_of_other_formulas": [{"formula": "ZnCr2Se4", "space_group": "Fd-3m", "share_of_atoms": 0.512, "formation_energy_eV_per_atom": -0.869, "structure_is_from": "the Materials Project"}, {"formula": "Cr2Se3", "space_group": "R-3", "share_of_atoms": 0.244, "formation_energy_eV_per_atom": -0.834, "structure_is_from": "the Materials Project"}, {"formula": "AlCrSe3", "space_group": "Pnma", "share_of_atoms": 0.244, "formation_energy_eV_per_atom": -0.952, "structure_is_by_analogy": true}], "energy_above_that_mixture_meV_per_atom": 4}, "structure": {"cell": {"a": 7.442, "c": 31.547}, "sites": [["Zn", "2a", 0, 0, 0], ["Zn", "4f", 0, 0.5, 0.0829], ["Al", "4e", 0, 0, 0.3312], ["Cr", "8i", 0.2379, 0, 0.7928], ["Cr", "8i", 0.2465, 0, 0.1266], ["Cr", "8i", 0.2498, 0, 0.4582], ["Se", "8i", 0.2313, 0, 0.5382], ["Se", "8i", 0.2307, 0, 0.8723], ["Se", "8i", 0.2334, 0, 0.2054], ["Se", "8i", 0.2665, 0, 0.7113], ["Se", "8i", 0.2643, 0, 0.3768], ["Se", "8i", 0.2694, 0, 0.0452]], "relaxed_in": "r²SCAN", "before_relaxation": {"source": "a guess, made by putting other elements into another crystal's structure, and relaxing or resizing it with learned potentials", "space_group": "I-4m2", "cell": {"a": 7.45, "c": 31.558}, "sites": [["Zn", "2a", 0, 0, 0], ["Zn", "4f", 0, 0.5, 0.0825], ["Al", "4e", 0, 0, 0.3312], ["Cr", "8i", 0.2378, 0, 0.7931], ["Cr", "8i", 0.2456, 0, 0.1265], ["Cr", "8i", 0.2501, 0, 0.4583], ["Se", "8i", 0.2304, 0, 0.5383], ["Se", "8i", 0.2311, 0, 0.8726], ["Se", "8i", 0.2341, 0, 0.2052], ["Se", "8i", 0.2649, 0, 0.7118], ["Se", "8i", 0.2656, 0, 0.3768], ["Se", "8i", 0.27, 0, 0.0449]]}}, "notes_on_the_results": {"notes": ["Through its 4 Se, each Zn shares corners with 12 Cr. Through its 4 Se, Al shares corners with 12 Cr. Through its 6 Se, Cr1 shares edges with 6 Cr, and corners with 1 Zn and 3 Al. Through its 6 Se, Cr2 shares edges with 6 Cr, and corners with 3 Zn and 2 Al. Through its 6 Se, Cr3 shares edges with 6 Cr, and corners with 5 Zn and 1 Al.", "The formation energy is relative to hcp Zn, fcc Al, antiferromagnetic bcc Cr and trigonal Se.", "The relaxed crystal is itself among the listed phases, one built by analogy with a form of Zn₃Ga₂Cr₁₂Se₂₄.", "Whether the band gap is direct is left open, since the calculated cell is nearly 3 copies of a smaller one, whose bands it folds together.", "Without a U, the gap in r²SCAN of a compound with moments on an open d shell can be several times too narrow."]}, "run_times": {"relaxation_and_ground_state": ["The learned potential PET-OMat, first guess at the structure, which DFT may not use (41 atoms): 8 s on 4 vCPUs (Intel Xeon).", "r²SCAN single point, 2 runs (41 atoms): 33 s (25 k-points, light settings) and 41 s (9 k-points, spin-polarised) on 4 vCPUs (AMD EPYC).", "r²SCAN single point, 73 runs (spin-polarised): from 23 s (41 atoms, 25 k-points, light settings) to 2.4 min (82 atoms, 16 k-points, light settings) on 16 vCPUs, summing to 69 min.", "r²SCAN relaxation, 2 runs (41 atoms, spin-polarised): 24 s (9 k-points, 4 steps) and 2.1 min (25 k-points, 5 steps) on 16 vCPUs.", "r²SCAN single point with band energies, 3 runs (41 atoms, 64 k-points, spin-polarised): from 52 s (bands at 6 k-points) to 4.0 min (bands at 39 k-points) on 16 vCPUs, summing to 6.7 min.", "Together these used 21 vCPU-hours."]}}